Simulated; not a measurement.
{"formula": "CuInHfSe3", "space_group": "P2_1/m", "property": "band gap", "method": {"name": "HSE06, without phonons or spin–orbit coupling, but for the values that name the coupling", "program": "dft", "known_error": "In our tests on nine compounds of Cu with an early transition metal, HSE06 was usually too wide, by 0.3 eV on average, and in two such oxides of Ag it was within 0.25."}, "notes": ["HSE06's band edges were sought on its k-mesh, at points where the ground state's bands lie at or near their edges, and where its own levels pointed to a narrower gap. So a place that symmetry doesn't fix is usually taken from those bands, and is only rough.", "The change that spin–orbit coupling makes to the gap is from HSE06 made self-consistent with it.", "Coordinates of k are in the reciprocal axes of the conventional cell."], "structure": {"cell": {"a": 8.098, "b": 3.833, "c": 10.171, "beta": 112.44}, "sites": [["Cu", "2e", 0.0773, 0.25, 0.1001], ["In", "2e", 0.275, 0.25, 0.8062], ["Hf", "2e", 0.6954, 0.25, 0.6666], ["Se", "2e", 0.0784, 0.25, 0.3389], ["Se", "2e", 0.5577, 0.25, 0.3738], ["Se", "2e", 0.7537, 0.25, 0.9375]], "relaxed_in": "r²SCAN", "starting_structure": "a calculated one from the Open Quantum Materials Database"}, "values": {"band_gap_eV": 1.07, "gap_type": "indirect", "valence_top_at": "zone-boundary point k = (0.5, 0, −0.5)", "conduction_bottom_at": "near k = (0.11, 0, 0.2)", "least_direct_gap_eV": 1.25, "least_direct_gap_at": "zone-boundary point k = (0, 0, 0.5)", "band_gap_with_spin_orbit_eV": 1.02, "least_direct_gap_with_spin_orbit_eV": 1.22}, "ground_state": {"method": "r²SCAN", "program": "dft", "energy_above_hull_meV_per_atom": 80, "band_gap_eV": 0.68, "band_gap_with_spin_orbit_eV": 0.64, "magnetic_order": "none"}, "run_times": {"this_property": ["HSE06 single point with band energies, 2 runs (12 atoms): 19 s (18 k-points, bands at 3 k-points) and 37 s (70 k-points, bands at 8 k-points) on 16 vCPUs (AMD EPYC).", "HSE06 single point (12 atoms, 70 k-points): 33 s on 16 vCPUs (AMD EPYC).", "HSE06+SOC single point with band energies (12 atoms, 18 k-points, bands at 3 k-points): 86 s on 32 vCPUs (AMD EPYC).", "Together these used 70 vCPU-minutes."]}}